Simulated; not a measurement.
{"formula": "CsH2AsO4", "space_group": "Fdd2", "property": "Seebeck coefficient against doping and temperature", "of": {"carriers": "holes"}, "method": {"name": "Boltzmann equation at a constant relaxation time, on HSE06's bands with spin–orbit coupling, as our own script fitted them to its levels and r²SCAN's", "program": "The DFT code and BoltzTraP2 26.3.1", "known_error": "In our only tests with gaps over 1 eV in r²SCAN, on three oxides and TiCoSb, whose gaps reach 2.2 eV, it fell short of all 14 measured coefficients, typically by a third."}, "notes": ["BoltzTraP2 interpolated the bands from 92 k-points that symmetry leaves distinct, and misses further points near the edges by about 1 meV.", "Each mass is that of one parabolic band with as many holes and the same conductivity or Seebeck coefficient.", "The values without an axis are for grains of all orientations side by side.", "While one sign of carrier conducts, the coefficient depends on how the relaxation time changes with energy, and not on its length. The second set of values has scattering in proportion to the density of states, which in doped crystals missed measurements by more, nearly always falling short, and sometimes had the wrong sign.", "Doping only moves the Fermi level in the static crystal's bands, which is crude at 10²¹ per cm³. Phonon drag and polarons are left out, and whether the crystal can be so doped or so heated isn't calculated.", "The remaining notes are on the crystal's structure and ground state.", "The gap in r²SCAN is typically 20 to 30% too narrow, by our tests."], "caution": "Some of these results are doubtful; see the notes after them.", "structure": {"cell": {"a": 11.192, "b": 11.605, "c": 7.887}, "sites": [["Cs", "8a", 0, 0, 0], ["H", "16b", 0.0716, 0.2091, 0.634], ["As", "8a", 0, 0, 0.5195], ["O", "16b", 0.0269, 0.3812, 0.1305], ["O", "16b", 0.1191, 0.0266, 0.3842]], "relaxed_in": "r²SCAN", "starting_structure": "a measured one, of the deuterated compound, from the Crystallography Open Database"}, "values": {"net_doping_per_cm3": [1e+18, 1e+19, 1e+20, 1e+21], "seebeck_coefficient_microvolt_per_K": {"300 K": [765, 566, 369, 179], "600 K": [823, 624, 426, 228], "900 K": [850, 652, 453, 254]}, "seebeck_coefficient_with_scattering_by_density_of_states_microvolt_per_K": {"300 K": [703, 505, 309, 134], "600 K": [798, 600, 402, 209], "900 K": [836, 637, 439, 242]}, "seebeck_coefficient_by_axis_microvolt_per_K": {"a": {"300 K": [785, 587, 391, 215], "600 K": [866, 667, 469, 272], "900 K": [884, 686, 488, 288]}, "b": {"300 K": [771, 573, 375, 182], "600 K": [817, 619, 420, 220], "900 K": [842, 644, 446, 246]}, "c": {"300 K": [746, 548, 350, 159], "600 K": [805, 607, 409, 210], "900 K": [836, 637, 439, 240]}}, "conductivity_over_relaxation_time_1e18_per_ohm_m_s": {"300 K": [0.0023, 0.023, 0.22, 2.0], "600 K": [0.0015, 0.015, 0.15, 1.4], "900 K": [0.0011, 0.011, 0.11, 1.0]}, "conductivity_over_relaxation_time_by_axis_1e18_per_ohm_m_s": {"a": {"300 K": [0.00094, 0.0094, 0.092, 0.84], "600 K": [0.00082, 0.0082, 0.082, 0.81], "900 K": [0.00073, 0.0073, 0.073, 0.72]}, "b": {"300 K": [0.0035, 0.035, 0.35, 3.2], "600 K": [0.0023, 0.023, 0.23, 2.1], "900 K": [0.0016, 0.016, 0.16, 1.5]}, "c": {"300 K": [0.0023, 0.023, 0.22, 1.9], "600 K": [0.0013, 0.013, 0.13, 1.1], "900 K": [0.00087, 0.0087, 0.087, 0.81]}}, "fermi_level_below_the_valence_band_top_eV": {"300 K": [-0.17, -0.11, -0.05, 0.02], "600 K": [-0.4, -0.28, -0.16, -0.04], "900 K": [-0.65, -0.47, -0.29, -0.1]}, "conductivity_mass_in_electron_masses": {"300 K": [12, 13, 13, 14], "600 K": [19, 19, 19, 21], "900 K": [26, 26, 26, 28]}, "seebeck_mass_in_electron_masses": {"300 K": [8.2, 8.2, 8.2, 8.0], "600 K": [6.4, 6.4, 6.4, 6.1], "900 K": [5.3, 5.3, 5.3, 5.0]}, "highest_power_factor_over_relaxation_time_1e10_W_per_m_K2_s": {"300 K": 6.3, "600 K": 7.0, "900 K": 6.6}, "doping_at_that_power_factor_per_cm3": {"300 K": 1e+21, "600 K": 1e+21, "900 K": 1e+21}, "seebeck_coefficient_at_that_power_factor_microvolt_per_K": {"300 K": 179, "600 K": 228, "900 K": 254}, "gap_of_these_bands_eV": 6.06}, "ground_state": {"method": "r²SCAN", "program": "dft", "energy_above_hull_meV_per_atom": 0, "magnetic_order": "none"}, "notes_on_the_results": {"notes": ["The holes are so heavy that they may hop rather than move in bands, which the calculation assumes.", "The bands are r²SCAN's, corrected by a fit to HSE06's own levels at 38 k-points. Near the edges the fit misses a point that is left out of it by about 1 meV, on average.", "The bands have a gap of 6.06 eV, against a gap of 4.87 eV in r²SCAN with spin–orbit coupling.", "Within 0.3 eV of their top, the valence bands have maxima at Γ (one valley), at the zone-boundary point k = (1, 0, 0) (one valley, 0.06 eV lower) and at a point near k = (0, 0.56, 0.31) (4 valleys, in one spin–orbit branch, 0.25 eV lower). Here k is in the reciprocal axes of the conventional cell. Valleys with a barrier of under 15 meV between them count as one. Where the coupling parts the spins, a valley that is named for a point may lie beside it.", "The highest power factor is sought among the dopings of 10¹⁷ to 10²¹ per cm³ that give the coefficient the carriers' own sign, and leave the Fermi level within 0.5 eV of the gap. At 300, 600 and 900 K it is still rising at one of those limits."]}, "run_times": {"this_property": ["r²SCAN+SOC single point with band energies, 4 runs (16 atoms, 32 k-points): from 10 s (bands at 8 k-points) to 30 s (bands at 25 k-points) on 16 vCPUs (AMD EPYC), summing to 85 s.", "Gaussian-process model of a hybrid's correction to the bands, 3 runs: 1 s each on 4 vCPUs (AMD EPYC), summing to 3 s.", "HSE06+SOC single point with band energies, 2 runs (16 atoms, 3×3×3 k-mesh, light settings): 3.1 min (bands at 12 k-points) and 4.1 min (bands at 18 k-points) on 16 vCPUs (AMD EPYC).", "BoltzTraP2, band interpolation and Boltzmann transport (16 atoms, 22 bands, 92 irreducible k-points): 8 s on 4 vCPUs (AMD EPYC).", "BoltzTraP2, band interpolation and search for valleys (16 atoms, 22 bands, 92 irreducible k-points): 2 s on 4 vCPUs (AMD EPYC).", "Together these used 2.3 vCPU-hours."]}}